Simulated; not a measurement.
{"material": "amorphous SiO₂/largely crystalline HfO₂ with an oxide layer of 50% Ho and 50% W", "family": "dipole layers between amorphous silica and largely crystalline hafnia", "design": {"dopant": "W", "codopant": "Ho", "share": 50}, "added_cations_1e14_per_cm2": {"Ho": 3.63, "W": 3.63}, "method": "Learned potentials made this structure. NEP89 quenched the two films, and PET-MAD relaxed them, and then, with every mass set to 25 u, melted the middle of the stack at 5000 K, held it at 3200 K for 4.5 ps, cooled it to 1400 K in 9 ps and then to 100 K, and relaxed it. r²SCAN in our DFT code at 500 eV (PAW, Γ point, dipole correction) then relaxed it for up to 12 steps, towards 0.12 eV/Å. Atoms tagged 0 stayed where the potentials put them, and those tagged 2 moved as one body. The undoped stacks' and crystalline oxides' values were calculated beforehand in our DFT code, with the same PAW files. A threshold shift is the vacuum step of a blank, which is the same stack with a layer of HfO₂, less this stack's. The learned potential is poor for open 4f shells, so it melted Y in place of Ho, and only the DFT relaxation tells the two apart. There Ho is trivalent, with its 4f electrons held in the core, so their levels are left out of the gap.", "check_against_measurements": "This method missed its check: for six elements, differences between mean shifts were 0.32 V off, where 0.25 was allowed and predicting no change gives 0.44. That supports a large change's direction, and not its size. The other quantities are unchecked. No measured shift was compared for Ho. No measured shift was compared for W.", "limits": "There is no silicon channel, gate metal or fixed charge, and the layer was put at the interface by hand. The potentials have no explicit long-range electrostatics. PET-MAD's energies favour large dipoles more than r²SCAN's do, so it probably exaggerates differences between layers. The slab's free faces can set its gap. The melt's height is fixed by an assumed volume for each oxide, which the added thickness mostly repeats.", "note": "This is one small glass. Its step scatters from glass to glass by 0.6 to 1.2 V, depending on the layer, so only the mean of many is a prediction. A state's shares are as our DFT code divides it among the atoms, and another division would give other shares.", "caution": "Some of these results are doubtful; see the notes after them.", "zero_of_the_shifts": "The blank only adds HfO₂ to HfO₂, which should shift nothing, yet its vacuum step lies 0.26 ± 0.05 V from that of the stack with no layer, for an unknown cause. So the zero of these shifts is unsure by about that much, and those from the blank were mostly more negative than the measured ones. This layer's mean shift is negative from the blank and positive from the stack with no layer, so the calculation doesn't show which way it moves a threshold.", "threshold_shift_of_all_cells_V": {"mean": -0.226, "standard_error": 0.082, "cells": 126, "mean_from_the_stack_with_no_layer": 0.037}, "r2SCAN": {"vacuum_step_hafnia_less_silica_eV": -0.906, "slab_gap_eV": 2.12, "highest_filled_state_shares": {"Si": 0.0, "O": 0.96, "Hf": 0.04, "W": 0.0, "Ho": 0.0}, "lowest_empty_state_shares": {"Si": 0.01, "O": 0.36, "Hf": 0.02, "W": 0.6, "Ho": 0.0}, "threshold_shift_V": -1.007, "largest_force_left_eV_per_angstrom": 0.062, "dopants": {"Ho": {"effective_coordination_number": 5.67, "oxygen_bond_angstrom": 2.249, "share_of_its_oxygens_on_Si": 0.16, "share_of_its_oxygens_on_Hf": 0.76}, "W": {"effective_coordination_number": 5.16, "oxygen_bond_angstrom": 1.872, "share_of_its_oxygens_on_Si": 0.25, "share_of_its_oxygens_on_Hf": 0.55}}, "Si_O_Si_bridges": 42, "oxygens_on_one_Si": 12, "O_O_bonds": 0}, "structure_from_the_learned_potentials": {"cell_angstrom": [10.5, 10.5, 30.0], "elements": "Si Si O O O O Si Si O Si Si Si O O Si O O O O O Si Si Si O Si Si O O Si Si O Si O O O O O Si Si O O O O O O O O O O O Si O Si O O O Si O O O Si O O O O O O O O Si Si O O O O O O O O Hf Hf O Hf Hf O O Hf O O Hf Hf O O O Hf O O O O O O O Hf O O Hf Hf Hf Hf O O Hf Hf O O O Hf Hf O O O O O O Hf O O Hf Hf O O O O Hf O O Hf O O O Hf O Hf O O W O O O W Ho O W Ho O O O O W O Ho O Ho O O O O O O O", "tags": "01010001011101111101010101100000111011110001101110110101101000011001101012222211222222211221121212121111111222211221222111212212121221111122111111111111111111111111111111", "positions_angstrom": [[0.085, 1.847, 6.294], [1.079, 8.253, 9.365], [5.733, 1.923, 8.956], [2.155, 1.264, 10.674], [9.48, 2.924, 5.663], [9.494, 8.159, 6.234], [8.336, 3.964, 6.29], [1.368, 0.094, 11.515], [6.788, 7.422, 6.004], [2.928, 2.581, 11.174], [6.845, 1.356, 9.951], [3.628, 9.502, 13.147], [6.843, 3.628, 5.715], [3.16, 5.95, 11.133], [4.244, 7.16, 11.244], [3.968, 2.232, 12.372], [5.652, 6.743, 11.926], [6.124, 10.183, 15.034], [8.656, 5.58, 6.185], [9.622, 10.263, 17.827], [0.212, 9.227, 6.585], [9.723, 4.574, 10.985], [4.4, 2.756, 8.561], [9.178, 3.651, 12.137], [8.275, 7.118, 6.666], [8.716, 7.005, 9.782], [1.438, 9.224, 10.609], [4.267, 8.167, 5.223], [3.259, 9.254, 5.973], [3.869, 7.798, 8.341], [1.657, 8.867, 5.862], [5.261, 3.991, 5.976], [10.465, 2.289, 16.825], [8.581, 5.453, 10.203], [3.93, 4.478, 16.087], [4.216, 2.88, 5.351], [10.448, 0.593, 12.022], [5.23, 0.705, 15.923], [7.185, 7.025, 12.359], [3.701, 3.232, 9.906], [1.594, 2.156, 5.745], [10.28, 0.24, 6.098], [2.362, 7.375, 8.769], [4.622, 7.799, 9.787], [7.651, 10.388, 12.928], [8.092, 7.309, 8.286], [6.53, 10.285, 10.365], [2.308, 10.353, 12.832], [5.01, 10.226, 12.621], [3.715, 9.208, 7.543], [4.092, 2.746, 13.905], [7.308, 8.088, 13.66], [5.203, 6.975, 5.902], [5.433, 3.649, 13.988], [8.313, 3.641, 7.87], [8.35, 1.626, 9.464], [6.379, 0.175, 11.958], [0.012, 2.103, 7.896], [10.284, 7.368, 9.724], [4.516, 6.73, 7.342], [3.172, 1.799, 6.022], [5.078, 5.465, 5.276], [3.427, 1.845, 7.633], [1.947, 3.708, 11.744], [10.209, 3.579, 9.797], [3.462, 0.288, 5.466], [4.916, 3.97, 7.588], [3.548, 8.163, 12.278], [6.743, 1.791, 11.583], [9.313, 2.744, 8.764], [1.902, 5.305, 11.953], [0.502, 9.185, 8.203], [9.199, 4.894, 18.761], [4.336, 4.266, 22.965], [1.86, 2.511, 24.722], [4.668, 6.016, 24.776], [9.918, 2.509, 24.777], [1.86, 6.014, 24.723], [3.067, 9.551, 21.111], [6.999, 4.626, 14.601], [3.226, 9.513, 23.249], [7.108, 9.515, 24.721], [5.814, 7.762, 24.351], [0.562, 4.258, 24.352], [4.336, 0.764, 22.965], [1.808, 7.764, 22.764], [0.561, 7.76, 24.351], [1.853, 0.36, 16.286], [9.575, 8.916, 15.182], [0.564, 0.759, 24.352], [8.476, 9.512, 23.249], [0.967, 8.301, 17.123], [7.367, 3.977, 16.982], [9.588, 0.761, 22.964], [6.141, 2.638, 18.544], [7.059, 7.76, 22.764], [1.173, 7.522, 19.894], [1.86, 9.511, 24.722], [8.347, 9.546, 21.132], [7.11, 6.015, 24.724], [2.874, 2.435, 20.993], [9.19, 6.091, 21.151], [9.712, 4.225, 20.566], [8.43, 3.241, 14.753], [2.567, 2.74, 17.974], [3.213, 7.726, 20.069], [3.112, 4.268, 20.019], [3.225, 6.016, 23.25], [5.811, 0.762, 24.352], [4.668, 9.512, 24.776], [7.106, 2.511, 24.721], [2.867, 9.069, 16.527], [9.016, 0.638, 19.824], [9.919, 6.01, 24.774], [1.808, 4.263, 22.766], [2.698, 3.486, 14.262], [8.475, 2.509, 23.25], [8.476, 6.01, 23.249], [4.666, 2.516, 24.777], [8.125, 2.113, 18.575], [4.968, 4.22, 18.95], [3.871, 8.075, 18.049], [9.586, 4.258, 22.965], [5.424, 1.596, 19.937], [3.226, 2.515, 23.249], [7.058, 0.762, 22.765], [8.869, 2.405, 21.056], [5.811, 4.264, 24.353], [8.502, 2.246, 16.513], [7.056, 4.264, 22.766], [9.44, 6.697, 16.613], [1.808, 0.765, 22.764], [9.587, 7.761, 22.962], [9.905, 8.036, 20.709], [8.534, 0.699, 15.128], [3.461, 5.985, 21.082], [7.889, 5.879, 17.511], [0.402, 1.658, 19.363], [4.337, 7.764, 22.963], [9.918, 9.51, 24.776], [1.856, 0.638, 20.62], [1.043, 4.447, 19.934], [5.957, 8.896, 18.261], [6.458, 6.944, 18.368], [2.833, 5.79, 18.632], [7.8, 9.495, 14.75], [7.683, 5.699, 13.097], [6.545, 6.063, 15.892], [6.23, 1.703, 16.707], [1.404, 1.471, 17.688], [0.703, 5.971, 18.185], [2.031, 5.821, 13.499], [9.678, 8.616, 17.055], [8.963, 1.784, 12.962], [4.626, 10.207, 17.06], [9.218, 7.838, 18.778], [7.594, 8.849, 16.585], [2.264, 0.059, 18.705], [2.49, 5.155, 15.216], [2.966, 6.849, 15.868], [5.924, 10.372, 21.035], [4.245, 1.494, 14.947], [4.626, 5.973, 17.387], [0.396, 5.614, 11.47], [3.629, 9.19, 14.723], [0.166, 9.984, 20.616], [7.965, 7.699, 11.085], [7.133, 10.226, 19.09], [1.075, 4.881, 16.216], [5.185, 8.594, 20.074]]}, "structure_after_r2SCAN": {"cell_angstrom": [10.5, 10.5, 30.0], "elements": "Si Si O O O O Si Si O Si Si Si O O Si O O O O O Si Si Si O Si Si O O Si Si O Si O O O O O Si Si O O O O O O O O O O O Si O Si O O O Si O O O Si O O O O O O O O Si Si O O O O O O O O Hf Hf O Hf Hf O O Hf O O Hf Hf O O O Hf O O O O O O O Hf O O Hf Hf Hf Hf O O Hf Hf O O O Hf Hf O O O O O O Hf O O Hf Hf O O O O Hf O O Hf O O O Hf O Hf O O W O O O W Ho O W Ho O O O O W O Ho O Ho O O O O O O O", "tags": "01010001011101111101010101100000111011110001101110110101101000011001101012222211222222211221121212121111111222211221222111212212121221111122111111111111111111111111111111", "positions_angstrom": [[0.085, 1.847, 6.294], [1.079, 8.243, 9.357], [5.733, 1.923, 8.956], [2.198, 1.216, 10.628], [9.48, 2.924, 5.663], [9.494, 8.159, 6.234], [8.336, 3.964, 6.29], [1.426, 0.061, 11.5], [6.788, 7.422, 6.004], [2.958, 2.53, 11.149], [6.852, 1.326, 9.926], [3.684, 9.425, 13.096], [6.843, 3.628, 5.715], [3.19, 5.864, 11.113], [4.247, 7.096, 11.22], [4.033, 2.149, 12.304], [5.65, 6.708, 11.924], [6.251, 10.056, 14.971], [8.656, 5.58, 6.185], [9.776, 10.117, 17.758], [0.212, 9.227, 6.585], [9.748, 4.546, 10.974], [4.4, 2.756, 8.561], [9.2, 3.587, 12.093], [8.275, 7.118, 6.666], [8.726, 6.983, 9.769], [1.451, 9.192, 10.606], [4.267, 8.167, 5.223], [3.259, 9.254, 5.973], [3.869, 7.798, 8.341], [1.657, 8.867, 5.862], [5.261, 3.991, 5.976], [10.589, 2.142, 16.727], [8.607, 5.432, 10.198], [4.039, 4.337, 16.064], [4.216, 2.88, 5.351], [10.512, 0.567, 12.014], [5.354, 0.579, 15.85], [7.197, 6.938, 12.323], [3.704, 3.24, 9.9], [1.594, 2.156, 5.745], [10.28, 0.24, 6.098], [2.362, 7.375, 8.769], [4.631, 7.763, 9.779], [7.749, 10.241, 12.836], [8.092, 7.309, 8.286], [6.578, 10.233, 10.278], [2.397, 10.33, 12.796], [5.098, 10.08, 12.556], [3.715, 9.208, 7.543], [4.186, 2.632, 13.845], [7.38, 7.952, 13.646], [5.203, 6.975, 5.902], [5.519, 3.544, 13.925], [8.313, 3.641, 7.87], [8.359, 1.624, 9.464], [6.462, 0.045, 11.891], [0.012, 2.103, 7.896], [10.294, 7.343, 9.72], [4.516, 6.73, 7.342], [3.172, 1.799, 6.022], [5.078, 5.465, 5.276], [3.427, 1.845, 7.633], [1.965, 3.629, 11.75], [10.236, 3.581, 9.768], [3.462, 0.288, 5.466], [4.916, 3.97, 7.588], [3.512, 8.094, 12.227], [6.784, 1.684, 11.581], [9.313, 2.744, 8.764], [1.935, 5.228, 11.946], [0.502, 9.185, 8.203], [9.32, 4.772, 18.714], [4.472, 4.141, 22.881], [1.995, 2.386, 24.639], [4.804, 5.891, 24.693], [10.054, 2.384, 24.694], [1.995, 5.888, 24.64], [3.197, 9.425, 21.023], [7.085, 4.507, 14.546], [3.361, 9.388, 23.166], [7.244, 9.39, 24.638], [5.949, 7.637, 24.268], [0.698, 4.133, 24.269], [4.472, 0.639, 22.882], [1.944, 7.639, 22.68], [0.697, 7.635, 24.267], [1.98, 0.233, 16.181], [9.698, 8.794, 15.097], [0.7, 0.634, 24.269], [8.612, 9.387, 23.166], [1.096, 8.142, 17.032], [7.505, 3.855, 16.916], [9.724, 0.636, 22.881], [6.282, 2.513, 18.48], [7.194, 7.634, 22.68], [1.312, 7.404, 19.82], [1.995, 9.386, 24.639], [8.485, 9.42, 21.044], [7.246, 5.89, 24.64], [3.011, 2.313, 20.905], [9.347, 5.968, 21.076], [9.862, 4.1, 20.503], [8.522, 3.123, 14.681], [2.703, 2.597, 17.872], [3.355, 7.591, 19.986], [3.254, 4.155, 19.954], [3.36, 5.89, 23.166], [5.947, 0.637, 24.268], [4.803, 9.387, 24.693], [7.242, 2.386, 24.638], [2.986, 8.951, 16.474], [9.167, 0.511, 19.742], [10.055, 5.885, 24.691], [1.944, 4.138, 22.683], [2.802, 3.37, 14.231], [8.611, 2.384, 23.167], [8.611, 5.885, 23.166], [4.801, 2.391, 24.694], [8.265, 1.969, 18.479], [5.083, 4.091, 18.868], [4.015, 7.941, 17.974], [9.722, 4.133, 22.882], [5.595, 1.463, 19.88], [3.361, 2.39, 23.166], [7.194, 0.637, 22.682], [9.014, 2.271, 20.966], [5.946, 4.139, 24.27], [8.625, 2.12, 16.426], [7.192, 4.139, 22.683], [9.548, 6.566, 16.546], [1.944, 0.64, 22.681], [9.722, 7.636, 22.879], [10.049, 7.914, 20.649], [8.651, 0.585, 15.026], [3.6, 5.865, 21.01], [8.008, 5.75, 17.462], [0.546, 1.52, 19.269], [4.473, 7.639, 22.879], [10.054, 9.385, 24.693], [2.003, 0.501, 20.538], [1.182, 4.333, 19.852], [6.082, 8.772, 18.188], [6.584, 6.817, 18.313], [2.962, 5.686, 18.578], [7.93, 9.376, 14.68], [7.682, 5.58, 13.011], [6.633, 5.927, 15.852], [6.349, 1.582, 16.637], [1.53, 1.338, 17.588], [0.818, 5.85, 18.165], [2.085, 5.703, 13.499], [9.806, 8.47, 16.977], [8.987, 1.71, 12.892], [4.746, 10.092, 16.989], [9.374, 7.698, 18.71], [7.728, 8.732, 16.526], [2.385, -0.089, 18.603], [2.609, 5.039, 15.202], [3.148, 6.722, 15.801], [6.107, 10.23, 20.953], [4.383, 1.364, 14.858], [4.76, 5.841, 17.336], [0.432, 5.566, 11.471], [3.721, 9.096, 14.666], [0.308, 9.862, 20.557], [7.958, 7.659, 11.067], [7.266, 10.095, 19.018], [1.209, 4.778, 16.23], [5.32, 8.482, 20.0]]}, "notes_on_the_results": {"known_limit": "Where our DFT code holds a lanthanide's 4f shell in the core, it uses pslibrary's PAW files with an added f projector. That projector was set by agreement with VASP, so a repeat in VASP isn't wholly independent. "}, "run_times": ["melt and quench of 2 cells with the learned potential PET-MAD, 64 runs (170 atoms): 2,266 to 6,085 s each on 4 vCPUs (AMD EPYC, Intel Xeon).", "r²SCAN relaxation in our DFT code, 127 runs (170 atoms): 151 to 2,371 s each on 16 vCPUs (AMD EPYC, Intel Xeon).", "HSE06 single point in our DFT code, 4 runs (170 atoms): 523 to 592 s each on 16 vCPUs (AMD EPYC)."]}